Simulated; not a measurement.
{"formula": "KY(TeO3)2", "space_group": "Pnma", "property": "the band gap in LAK, TASK, mTASK or HLE17, semilocal stand-ins for a hybrid", "method": {"name": "a meta-GGA made for gaps, starting from the crystal as relaxed in r²SCAN", "program": "VASP 6.6.1", "settings": {"functional": "mTASK"}, "run_in": "mTASK", "in_general": "Each meta-GGA is self-consistent on the ground state's structure and magnetic order, without spin–orbit coupling. Against measured gaps, our mean signed errors for s–p semiconductors and for insulators over 4.5 eV were: TASK +0.1 and −0.5 eV, mTASK +0.4 and +0.5, LAK −0.2 and −2.4, HLE17 −0.3 and −1.7, and r²SCAN −0.6 and −2.5. All were low for oxides with empty d shells, and TASK averaged −0.7 in oxides and fluorides. VASP gives the levels, and our own scripts find the band edges. Any check in GPAW calls Libxc through a wrapper of our own for LAK and HLE17, and makes some of its PAW files afresh."}, "values": {"band_gap_in_mTASK_in_eV": 4.49, "excess_of_the_least_direct_gap_over_the_band_gap_in_mTASK_in_eV": 0}, "structure": {"cell": {"a": 13.617, "b": 6.013, "c": 8.601}, "sites": [["K", "4c", 0.1277, 0.25, 0.002], ["Y", "4c", 0.4086, 0.25, 0.7882], ["Te", "4c", 0.1975, 0.25, 0.5055], ["Te", "4c", 0.4205, 0.25, 0.2205], ["O", "4c", 0.3318, 0.25, 0.5534], ["O", "4c", 0.4791, 0.25, 0.0242], ["O", "8d", 0.0099, 0.5135, 0.8065], ["O", "8d", 0.2012, 0.0106, 0.368]], "relaxed_in": "r²SCAN", "starting_structure": "a measured one from the Crystallography Open Database"}, "notes_on_the_results": {"notes": ["Band gap in mTASK, by VASP, on the structure that r²SCAN gave: 4.49 eV, direct, at Γ.", "Band gap in r²SCAN itself, by our DFT code in the ground state: 3.45 eV, direct, at Γ."]}, "run_times": {"this_calculation": ["VASP, mTASK ground state and band-edge search (40 atoms, 18 k-points): 55 min on 16 vCPUs (AMD EPYC)."]}}